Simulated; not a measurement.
{"formula": "Ta2CoAs", "space_group": "P2_1/m", "property": "magnetic ordering temperature, exchange couplings and magnons", "method": {"name": "r²SCAN linear response, with a classical Monte Carlo", "program": "The DFT code and UppASD 6.0.2"}, "notes": ["The spins are turned slightly, with all the electrons free to relax, and the energy is mapped on E = −Σ J e·e over pairs of unit vectors, so a positive J favours parallel spins.", "The Curie–Weiss temperature is much rougher than an ordering temperature, and can have the wrong sign where couplings compete.", "A coupling's neighbours are the number of such pairs that an atom of its first site has, on average.", "The values leave out spin–orbit coupling.", "The remaining notes are on the crystal's structure and ground state.", "r²SCAN puts the magnetic metals Cr, Fe and Co too low in energy beside many of their compounds, so one that has been made can seem unstable, most of all where that element is among its competing phases.", "r²SCAN can give a metal moments that are too large, or that the real one lacks, and can choose the wrong order."], "caution": "Some of these results are doubtful; see the notes after them.", "values": {"curie_temperature_K": 98, "mean_field_temperature_K": 137, "curie_weiss_temperature_K": 137, "model_keeps_the_order": true, "magnon_bandwidth_meV": 182, "mean_spins_with_what_they_induce_μB": {"Co": 0.74}, "chief_couplings": [{"pair": "Co–Co", "distance_Å": 3.59, "neighbours": 2, "J_meV": -1.0}, {"pair": "Co–Co", "distance_Å": 4.05, "neighbours": 2, "J_meV": 9.7}, {"pair": "Co–Co", "distance_Å": 4.24, "neighbours": 2, "J_meV": 5.3}, {"pair": "Co–Co", "distance_Å": 4.36, "neighbours": 2, "J_meV": 3.7}, {"pair": "Co–Co", "distance_Å": 6.19, "neighbours": 4, "J_meV": -0.9}, {"pair": "Co–Co", "distance_Å": 6.61, "neighbours": 2, "J_meV": -1.4}, {"pair": "Co–Co", "distance_Å": 6.61, "neighbours": 2, "J_meV": -0.4}]}, "structure": {"cell": {"a": 5.042, "b": 3.587, "c": 7.155, "beta": 109.93}, "sites": [["Ta", "2e", 0.2062, 0.25, 0.418], ["Ta", "2e", 0.7415, 0.25, 0.9352], ["Co", "2e", 0.1357, 0.25, 0.795], ["As", "2e", 0.6293, 0.25, 0.2882]], "relaxed_in": "r²SCAN", "starting_structure": "a calculated one from the Alexandria database"}, "ground_state": {"method": "r²SCAN", "program": "dft", "energy_above_hull_meV_per_atom": 47, "magnetic_order": "ferromagnetic"}, "notes_on_the_results": {"notes": ["In this calculation it is a metal.", "All of one atom's couplings add up to: Co +35.3 meV. The model fades them out between 12 and 24 Å, and each sum is of the faded ones, though the chief couplings are given whole.", "In the model this order is stable against every small turn, so no spiral, canting or other order lies lower. But the DFT code, with all the couplings that its k-mesh gives and none faded out, warned that the order is unstable. So it is doubtful that the order holds, though the model keeps it.", "Moments this small change their size as they turn, which the model leaves out, so the temperatures may be wrong by a factor of two or more. Couplings that oppose this order cancel 36% of those that favour it. The Monte Carlo's figure is sensitive to errors in that share.", "The magnons are from linear spin-wave theory without anisotropy, and the stiffness D of ħω = Dq² is 386 meV Å², the geometric mean of three principal values that run from 220 to 540. That is an exchange stiffness A of 1.9 pJ/m. But the long waves depend too much on distant couplings for that to be given as a value. The higher magnons would be broadened by the electrons' spin flips. The model holds these small moments at a fixed size, so its magnons may be far off.", "The response is on a k-mesh of 768 points, with a smearing of 0.1 eV.", "A metal's distant couplings converge slowly. In our test on 142 metals of up to 16 atoms, by the force theorem, a k-mesh 1.5 times as fine, with the couplings faded out by 36 Å, changed the mean-field temperature by a median 1%. It changed those stiffnesses and magnon speeds that we would give as values by a median 3%, and one in ten by over 14%, and it reversed the order's stability against small turns in 9 of the metals."]}, "run_times": {"this_property": ["r²SCAN single point (8 atoms, 120 k-points, spin-polarised, light settings): 11 s on 4 vCPUs (AMD EPYC).", "r²SCAN single point with exchange couplings (8 atoms, 768 k-points, spin-polarised): 9.6 min on 16 vCPUs (Intel Xeon).", "UppASD, classical Heisenberg Monte Carlo temperature scan with the model's ground state and spin waves (2 spins and 950 couplings per cell, supercells of some thousands of spins): 6.6 min on 2 vCPUs (AMD EPYC).", "Together these used 2.8 vCPU-hours."]}}